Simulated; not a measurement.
{"formula": "GeSi7O16", "space_group": "P3_121", "property": "refractive index and optical absorption", "method": {"name": "r²SCAN by independent particles, moved to HSE06's gap, without excitons, local fields, phonons or spin–orbit coupling", "program": "dft", "known_error": "In our tests on 54 crystals with direct gaps over 1.2 eV, it missed the refractive index measured below the gap by 3% on average, while Abbe numbers were about a quarter too high, and absorption near the edge was often only half the measured."}, "notes": ["The onsets share the error of HSE06's gap. In our tests on 19 crystals other than halides to which it gave over 6 eV, HSE06 missed the measured gap, mostly an edge of absorption, by 0.65 eV on average, and was usually too narrow.", "The remaining notes are on the crystal's structure and ground state.", "The gap in r²SCAN is typically 20 to 30% too narrow, by our tests."], "structure": {"cell": {"a": 9.863, "c": 10.869}, "sites": [["Ge", "3a", 0.2342, 0, "1/3"], ["Si", "3a", 0.7353, 0, "1/3"], ["Si", "3b", 0.236, 0, "5/6"], ["Si", "3b", 0.7286, 0, "5/6"], ["Si", "6c", 0.2319, 0.5015, 0.3364], ["Si", "6c", 0.2345, 0.501, 0.8372], ["O", "6c", 0.0569, 0.8515, 0.28], ["O", "6c", 0.0657, 0.3689, 0.7857], ["O", "6c", 0.0721, 0.3667, 0.2747], ["O", "6c", 0.0735, 0.8663, 0.7739], ["O", "6c", 0.1336, 0.7057, 0.6092], ["O", "6c", 0.1417, 0.7081, 0.1136], ["O", "6c", 0.2057, 0.6379, 0.3937], ["O", "6c", 0.2106, 0.6373, 0.8961]], "relaxed_in": "r²SCAN", "starting_structure": "an ordered model of a disordered alloy, made by putting other elements into a structure from the Materials Project or the Crystallography Open Database and relaxing it with the learned potential PET-OMat"}, "values": {"refractive_index_at_long_wavelengths": 1.54, "electronic_permittivity": 2.37, "refractive_index_at_589_nm": 1.55, "birefringence_at_long_wavelengths": 0.003, "birefringence_at_589_nm": 0.003, "abbe_number": 87, "onset_of_direct_absorption_at_1_per_μm_eV": 8.04, "onset_above_band_gap_eV": 0.75, "onset_of_direct_absorption_at_10_per_μm_eV": 8.65, "direct_absorption_at_589_nm_per_μm": 0, "efficiency_of_an_ideal_solar_cell_0.5_μm_thick_by_direct_absorption_percent": 0.0}, "ground_state": {"method": "r²SCAN", "program": "dft", "energy_above_hull_meV_per_atom": 13, "magnetic_order": "none"}, "notes_on_the_results": {"notes": ["Every transition is moved up by 1.23 eV, which makes the least direct gap 7.33 eV, as in HSE06. The band gap in HSE06 is 7.30 eV, and without phonons nothing is absorbed between the two.", "The transition across r²SCAN's least direct gap, at Γ, is weak: its Kane energy 2|p|²/m is 0.02 eV, as a mean over polarisations (0.03 across c and 0.00 along c). That is summed over the 2 transitions within about 0.03 eV of the lowest. The first transition at that point whose mean Kane energy is 1 eV or more lies 0.95 eV higher.", "Direct absorption that is under 1 per μm, but can still matter in a thick piece, begins at the least direct gap of 7.33 eV.", "Some polarisation reaches 1 per μm at 7.93 eV, and at 8.07 eV all of them do, a spread of 0.14 eV. By axis, it is first reached at 8.07 eV across c and 7.93 eV along c.", "Up to 14 eV, the mean ε₂, smoothed, has peaks of 0.93 at 9.3 eV and 3.0 at 12.8 eV."]}, "run_times": {"this_property": ["HSE06 single point with band energies (72 atoms, 9 k-points, bands at 4 k-points): 1.8 min on 32 vCPUs (AMD EPYC).", "r²SCAN single point with independent-particle optics, 2 runs (72 atoms, 18 k-points): 30 s (1 k-point for the optics, 140 empty bands) and 18 min (215 empty bands) on 16 vCPUs (AMD EPYC).", "Together these used 5.9 vCPU-hours."]}}